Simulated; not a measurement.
{"formula": "AgNiF2", "space_group": "R-3m", "property": "magnetic ordering temperature, exchange couplings and magnons", "method": {"name": "r²SCAN linear response, with a classical Monte Carlo", "program": "The DFT code and UppASD 6.0.2"}, "notes": ["These values belong to the calculated collinear order, which may well not be the real one, and another order would have others.", "The spins are turned slightly, with all the electrons free to relax, and the energy is mapped on E = −Σ J e·e over pairs of unit vectors, so a positive J favours parallel spins.", "The response leaves out the U with which the crystal was relaxed.", "The model leaves out anisotropy, which can hold a collinear order against a small gain.", "The Curie–Weiss temperature is much rougher than an ordering temperature, and can have the wrong sign where couplings compete.", "A coupling's neighbours are the number of such pairs that an atom of its first site has, on average.", "The remaining notes are on the crystal's structure and ground state.", "r²SCAN+U+rVV10 can choose the wrong magnetic order, or give one to a crystal that really has none."], "caution": "Some of these results are doubtful; see the notes after them.", "values": {"curie_temperature_K": null, "mean_field_temperature_K": null, "curie_weiss_temperature_K": 56, "model_keeps_the_order": false, "magnon_bandwidth_meV": null, "mean_spins_with_what_they_induce_μB": {"Ni": 1.97}, "chief_couplings": [{"pair": "Ni–Ni", "distance_Å": 2.94, "neighbours": 6, "J_meV": 2.44}, {"pair": "Ni–Ni", "distance_Å": 5.1, "neighbours": 6, "J_meV": 0.06}, {"pair": "Ni–Ni", "distance_Å": 8.2, "neighbours": 6, "J_meV": -0.03}]}, "structure": {"cell": {"a": 2.943, "c": 24.058}, "sites": [["Ag", "3a", 0, 0, 0], ["Ni", "3b", 0, 0, 0.5], ["F", "6c", 0, 0, 0.1236]], "relaxed_in": "r²SCAN+U+rVV10 (U = 2.4 eV on Ni)", "starting_structure": "a calculated one from the Alexandria database"}, "ground_state": {"method": "r²SCAN+U+rVV10", "program": "dft", "energy_above_hull_meV_per_atom": 293, "magnetic_order": "ferromagnetic", "kind_of_order_is_decided_in_this_method": false}, "notes_on_the_results": {"notes": ["An oxide or a halide without a gap is often a false metal, whose couplings can be far from the real crystal's.", "In this calculation it is a metal. The moment on F (0.13 μB) counts as induced, and not as a spin. Induced moments are by Hirshfeld's partitioning.", "All of one atom's couplings add up to: Ni +14.4 meV. The model fades them out between 12 and 24 Å, and each sum is of the faded ones, though the chief couplings are given whole.", "Cooled in UppASD, the model ends in another collinear order, 0.39 meV per spin below this order. That gain is 5.1% of the cooled state's energy. In that state the Ni–Ni pairs at 8.20 Å that are parallel in this order have a mean cosine of −1.00, and the Ni–Ni pairs at 10.09 Å that are parallel in this order have a mean cosine of −1.00.", "In a classical Monte Carlo (UppASD) the cooled state orders at 36 K, against 59 K in mean field. Since that state isn't the collinear order that was calculated, neither of its temperatures is given as a value.", "The response is on a k-mesh of 1,568 points, with a smearing of 0.1 eV.", "A metal's distant couplings converge slowly. In our test on 142 metals of up to 16 atoms, by the force theorem, a k-mesh 1.5 times as fine, with the couplings faded out by 36 Å, changed the mean-field temperature by a median 1%. It changed those stiffnesses and magnon speeds that we would give as values by a median 3%, and one in ten by over 14%, and it reversed the order's stability against small turns in 9 of the metals.", "The remaining notes are on the crystal's structure and ground state.", "The magnetic order is undecided, since the lowest states are too close to rank with confidence.", "The crystal comes out as a metal with its U, which suits insulators: a U favours moments, and an order of charges or orbitals that would open a gap can be missed."]}, "run_times": {"this_property": ["r²SCAN single point (4 atoms, 338 k-points, spin-polarised, light settings): 21 s on 4 vCPUs (Intel Xeon).", "r²SCAN single point with exchange couplings (4 atoms, 1,568 k-points, spin-polarised): 9.5 min on 4 vCPUs (Intel Xeon).", "UppASD, classical Heisenberg Monte Carlo temperature scan with the model's ground state (1 spin and 474 couplings per cell, supercells of some thousands of spins): 11 min on 2 vCPUs (AMD EPYC).", "Together these used 62 vCPU-minutes."]}}